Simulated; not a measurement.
{"formula": "Y2NiPt3In2", "space_group": "P3m1", "property": "optical response and colour of a metal", "method": {"name": "r²SCAN", "program": "dft", "known_error": "In our tests on 21 metals, its reflectance near 633 nm missed the measured one by 4 percentage points in the median, but by 19 to 28 in copper, TiN and AuAl₂, and in an earlier test by 38 in VN."}, "notes": ["The spectrum is that of independent particles, without local fields or spin–orbit coupling. The free electrons' damping isn't calculated, but taken as 0.1 eV. The transitions between bands are smeared by 0.1 eV, and their lifetimes, which would smooth peaks and dips, are left out.", "A reflectance is a flat surface's at normal incidence, and the colour is that of its mirror reflection in daylight. They and ε are means over polarisations. The film is free-standing and has that mean ε, and the sunlight is AM1.5G. The sphere is far smaller than the wavelength, and a value for a range is a mean over photon energy.", "The lowest plasmon is taken as the first energy at which ε₁ rises through zero with an ε₂ under 2, or under 5 if that zero is sharp. The strongest peak of energy loss can lie far higher. Over 8 eV ε₁ often grazes zero, so the plasmon can be many eV wide, and another zero could have counted. Its energy hasn't been tested against measurement."], "structure": {"cell": {"a": 4.516, "c": 8.882}, "sites": [["Y", "1a", 0, 0, 0], ["Y", "1b", "1/3", "2/3", 0.4942], ["Ni", "1a", 0, 0, 0.3304], ["Pt", "1a", 0, 0, 0.6411], ["Pt", "1b", "1/3", "2/3", 0.1655], ["Pt", "1b", "1/3", "2/3", 0.8386], ["In", "1c", "2/3", "1/3", 0.2555], ["In", "1c", "2/3", "1/3", 0.7445]], "relaxed_in": "r²SCAN", "starting_structure": "a calculated one from the Open Quantum Materials Database"}, "values": {"unscreened_plasma_energy_of_free_electrons_eV": 4.47, "least_unscreened_plasma_energy_over_polarisations_eV": 3.69, "polarisation_of_plasmon_and_onset": "across c", "lowest_plasmon_eV": 12.51, "interband_onset_eV": null, "reflectance_percent": {"450 nm": 43, "550 nm": 50, "633 nm": 60, "650 nm": 61}, "permittivity_at_633_nm": {"ε1": -6.6, "ε2": 14}, "interband_ε2": {"0.5 eV": 93, "0.75 eV": 45, "1 eV": 28, "1.25 eV": 23, "1.5 eV": 19, "2 eV": 12, "3 eV": 9.2, "5 eV": 7.4}, "plasmonic_quality_−ε1/ε2_at_633_nm": 0.49, "colour_CIELAB": {"L*": 77, "a*": 3, "b*": 8, "C*": 9}, "sunlight_absorbed_by_an_opaque_piece_percent": 39, "daylight_through_a_10_nm_film_percent": 35, "width_of_hyperbolic_range_eV": 0.0, "absorption_of_a_small_sphere_in_water_um2_per_um3": {"400 to 700 nm": 23, "700 to 1350 nm": 5.7}, "mean_interband_ε2_from_800_to_2500_nm": 36}, "ground_state": {"method": "r²SCAN", "program": "dft", "energy_above_hull_meV_per_atom": 47, "magnetic_order": "none"}, "notes_on_the_results": {"notes": ["The free electrons' plasma energy is 4.47 eV (4.8 across c and 3.7 along c). The plasmon is given for light polarised across c, where the crystal conducts best. That polarisation's ε₁ first rises through zero at 3.57 eV, but with an ε₂ of 7.6 that is too damped to count as a plasmon. The lowest zero that is sharp, or has little loss, is the plasmon at 12.51 eV.", "For light polarised across c, the ε₂ of the transitions between bands is already over 1 at 0.3 eV, the lowest energy that is looked at, so no onset is given. A clear window, in which it stays under 1 just above the plasmon, is looked for only where the plasmon lies under 5 eV.", "At 633 nm, depending on the polarisation, it reflects 63% across c and 54% along c, a contrast of 8 points by the unrounded values.", "The absorption of a small sphere of it in water has no strong, clear peak between 0.5 and 5 eV, but rises to 62 μm² per μm³ by 5 eV. The sphere's plasmon needs ε₁ near −3.5 and a small ε₂.", "From 2.90 eV to 3.56 eV, ε₁ is negative for one polarisation and positive for another, and that is the widest of several such stretches. But to count as hyperbolic it has to be larger in size than ε₂ in both, and no such range is 0.05 eV wide. Within that stretch it comes nearest at 3.30 eV, where ε is −1.0 + 8.9i across c and 1.1 + 9.5i along c."]}, "run_times": {"this_property": ["r²SCAN single point with independent-particle optics (8 atoms, 450 k-points, 138 bands, k·p interpolation between the k-points): 1.9 min on 4 vCPUs (AMD EPYC)."]}}